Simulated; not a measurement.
{"formula": "LuAgOTe", "space_group": "P4/nmm", "property": "effective masses", "method": {"name": "r²SCAN without spin–orbit coupling or phonons, as the bare bands' conductivity masses, averaged over each edge's carriers at 300 K", "program": "The DFT code and BoltzTraP2 26.3.1", "known_error": "In our tests against HSE06 with spin–orbit coupling, r²SCAN's mean masses were 8% off for the electrons of 12 semiconductors and 13% off for the holes of nine, which were mostly too light."}, "notes": ["A carrier's mass is the harmonic mean over directions.", "The distance to the next band is the least at one k-point, among the states within 0.1 eV of the edge.", "Spin–orbit coupling on its heavy atoms can change the masses markedly.", "r²SCAN puts lutetium's filled 4f level too high, so it may form the valence top here or mix into it, where a real crystal's doesn't.", "Coordinates of k are in the reciprocal axes of the conventional cell.", "The remaining notes are on the crystal's structure and ground state.", "r²SCAN puts Cu's and Ag's filled d levels too high, so such a compound's gap is typically 0.6 to 1.1 eV too narrow, and can close.", "With spin–orbit coupling a gap in r²SCAN is usually too narrow, so it needn't be nearer the real one than the gap without."], "caution": "Some of these results are doubtful; see the notes after them.", "structure": {"origin_choice": 2, "cell": {"a": 3.974, "c": 10}, "sites": [["Ag", "2a", 0.75, 0.25, 0], ["Lu", "2c", 0.25, 0.25, 0.398], ["O", "2b", 0.75, 0.25, 0.5], ["Te", "2c", 0.25, 0.25, 0.7861]], "relaxed_in": "r²SCAN", "starting_structure": "a calculated one from the Alexandria database"}, "values": {"electron_mass_mₑ": 0.22, "electron_density_of_states_mass_mₑ": 0.21, "effective_density_of_conduction_states_at_300_K_per_cm3": 2.4e+18, "conduction_bottom_at": "Γ", "distance_to_the_next_conduction_band_eV": 0.94, "hole_mass_mₑ": 0.48, "hole_masses_by_direction_mₑ": {"in the ab plane": 0.34, "along c": 3.2}, "hole_density_of_states_mass_mₑ": 2.7, "effective_density_of_valence_states_at_300_K_per_cm3": 1.1e+20, "valence_top_at": "near k = (0.36, 0, 0)", "distance_to_the_next_valence_band_eV": 0.03}, "ground_state": {"method": "r²SCAN", "program": "dft", "energy_above_hull_meV_per_atom": 64, "magnetic_order": "none"}, "notes_on_the_results": {"notes": ["With spin–orbit coupling the valence top is at Γ, so the holes' masses may differ from these."]}, "run_times": {"this_property": ["r²SCAN single point with band energies, 3 runs (8 atoms, 64 k-points): from 4 s (bands at 1 k-point) to 14 s (bands at 177 k-points) on 4 vCPUs (AMD EPYC), summing to 25 s.", "r²SCAN single point with band energies, 4 runs (8 atoms, 64 k-points): from 5 s (bands at 249 k-points) to 17 s (bands at 320 k-points) on 16 vCPUs, summing to 39 s.", "BoltzTraP2, band interpolation and Boltzmann transport (8 atoms, 4 bands, 693 irreducible k-points): 30 s on 4 vCPUs (AMD EPYC).", "Together these used 14 vCPU-minutes."]}}